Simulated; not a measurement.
{"formula": "SrHg2In2", "space_group": "I4/mmm", "property": "electric field gradients and quadrupole couplings", "method": {"name": "r²SCAN", "program": "dft", "known_error": "These runs use's own PAW data, which differ from the ground state's."}, "notes": ["The gradients are for atoms at rest. Vzz is the tensor's principal value of largest size. A coupling is the size of eQVzz/h, for the isotope's tabulated quadrupole moment Q (Stone, IAEA, INDC(NDS)-0833, 2021).", "Spin–orbit coupling is left out, which can move the gradients at and beside Hg and In. In our tests it moved some heavy elements' by next to nothing, and Bi's in Bi₂Se₃ by over half.", "We haven't compared a gradient at Hg with measurement, so the known error doesn't cover it."], "caution": "Some of these results are doubtful; see the notes after them.", "structure": {"cell": {"a": 4.632, "c": 12.716}, "sites": [["Sr", "2a", 0, 0, 0], ["Hg", "4e", 0, 0, 0.3908], ["In", "4d", 0, 0.5, 0.25]], "relaxed_in": "r²SCAN", "starting_structure": "a calculated one from the Materials Project"}, "values": {"sites": {"Sr": {"Vzz_1e21_V_per_m2": 2.54, "asymmetry": 0.0, "isotope": "87Sr", "quadrupole_coupling_size_MHz": 18.8, "highest_NQR_line_MHz": 3.13}, "Hg": {"Vzz_1e21_V_per_m2": -9.38, "asymmetry": 0.0, "Vzz_axis": "along c (towards a neighbouring Hg)", "isotope": "201Hg", "quadrupole_coupling_size_MHz": 87.7, "highest_NQR_line_MHz": 43.9}, "In": {"Vzz_1e21_V_per_m2": -6.31, "asymmetry": 0.0, "isotope": "115In", "quadrupole_coupling_size_MHz": 118, "highest_NQR_line_MHz": 19.6}}}, "ground_state": {"method": "r²SCAN", "program": "dft", "energy_above_hull_meV_per_atom": 0, "magnetic_order": "none"}, "notes_on_the_results": {"notes": ["At Sr and In, a coarser mesh of k-points may change the gradient by up to a quarter, or by 0.04 × 10²¹ V/m² where it is small."]}, "run_times": {"this_property": ["r²SCAN single point with electric field gradients (5 atoms, 3,087 k-points): 46 s on 4 vCPUs (Intel Xeon).", "r²SCAN single point with electric field gradients on a coarser k-mesh as a check (5 atoms, 1,600 k-points): 32 s on 4 vCPUs (Intel Xeon).", "Together these used 5.2 vCPU-minutes."]}}